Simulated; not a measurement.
{"formula": "Ca4Bi2O", "space_group": "I4/mmm", "property": "a calculation that gave no result", "of": {"calculation": "the electrons' response", "settings": {"functional": "hse06"}}, "method": {"name": "the electrons' response in HSE06, for the crystal as relaxed in r²SCAN+rVV10", "program": "dft"}, "notes": ["The remaining notes are on the crystal's structure and ground state.", "Without spin–orbit coupling, the gap in r²SCAN+rVV10 of a compound of Pb, Bi or Po can be far wider than the real one, as it is in PbTe and Bi₂Te₃.", "With spin–orbit coupling a gap in r²SCAN+rVV10 is usually too narrow, so it needn't be nearer the real one than the gap without."], "structure": {"cell": {"a": 4.716, "c": 16.418}, "sites": [["Ca", "4c", 0, 0.5, 0], ["Ca", "4e", 0, 0, 0.1631], ["Bi", "4e", 0, 0, 0.3594], ["O", "2a", 0, 0, 0]], "relaxed_in": "r²SCAN+rVV10", "starting_structure": "a calculated one from the Materials Project"}, "ground_state": {"method": "r²SCAN+rVV10", "program": "dft", "energy_above_hull_meV_per_atom": 0, "magnetic_order": "none"}, "notes_on_the_results": {"notes": ["It was stopped before it finished."]}, "run_times": {"this_calculation": ["HSE06 single point (7 atoms, 75 k-points): 17 s on 16 vCPUs (AMD EPYC).", "HSE06 DFPT permittivity and Born charges with their ground state (7 atoms, 75 k-points): 7.0 min on 16 vCPUs (AMD EPYC).", "HSE06 DFPT permittivity and Born charges with their ground state, unfinished (7 atoms, 243 k-points): 5.0 h on 16 vCPUs (AMD EPYC).", "Together these used 82 vCPU-hours."]}}